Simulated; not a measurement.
{"formula": "Zr2NiPd3Al2", "space_group": "P3m1", "property": "Bader charges", "method": {"name": "r²SCAN, with Bader's analysis of the density", "program": "our DFT code", "known_error": "In our tests on over 100 crystals, our DFT code's and VASP's mean charges of an element differed by 0.01 e in the median, and by about 0.3 e at most, in perchlorates, where our DFT code's match a calculation with all the electrons."}, "notes": ["Sites are numbered by element in the order of the structure's list, and are given only where an element's atoms differ by 0.05 e or more.", "A Bader charge is not an oxidation state: in a salt it's usually smaller, and in an alloy it also counts how the atoms share the space.", "Our own script averages the atoms' charges, and gives any maximum of the density on a bond between two like atoms of a non-metal or metalloid to those atoms.", "Electrons between the atoms, as in an electride, count as an atom's unless the density has a maximum there."], "structure": {"cell": {"a": 4.231, "c": 8.494}, "sites": [["Zr", "1a", 0, 0, 0], ["Zr", "1b", "1/3", "2/3", 0.4836], ["Ni", "1a", 0, 0, 0.3245], ["Pd", "1a", 0, 0, 0.6503], ["Pd", "1b", "1/3", "2/3", 0.16], ["Pd", "1b", "1/3", "2/3", 0.8274], ["Al", "1c", "2/3", "1/3", 0.2552], ["Al", "1c", "2/3", "1/3", 0.7395]], "relaxed_in": "r²SCAN", "starting_structure": "a calculated one from the Open Quantum Materials Database"}, "values": {"mean_charges_e": {"Zr": 1.74, "Ni": -1.37, "Pd": -1.75, "Al": 1.58}, "charges_of_unlike_sites_e": {"Pd1": -1.72, "Pd2": -1.84, "Pd3": -1.71, "Al1": 1.49, "Al2": 1.67}, "mean_basin_volumes_Å3": {"Zr": 14.0, "Ni": 18.1, "Pd": 22.8, "Al": 8.6}}, "ground_state": {"method": "r²SCAN", "program": "our DFT code", "energy_above_hull_meV_per_atom": 17, "magnetic_order": "none"}, "run_times": {"this_property": ["Our DFT code, r²SCAN single point with Bader charges (8 atoms, 882 k-points): 35 s on 4 vCPUs (AMD EPYC)."]}}